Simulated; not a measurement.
{"formula": "Si2Se3S", "space_group": "Cm", "property": "infrared spectrum", "method": {"name": "r²SCAN+rVV10, from the harmonic vibrations at Γ and the Born charges, with the response to a field in r²SCAN", "program": "dft", "known_error": "In our tests of r²SCAN on 200 measured infrared and Raman lines of 41 crystals, half of the frequencies were within 1.6% and nine in ten within 7%, soft ones worst, but no intensity was compared with a measurement."}, "notes": ["By symmetry, the optical modes are 9A′ + 6A″, seen in both Raman and infrared spectra.", "Only a few kinds of bond are examined in naming a mode's motion, so it may also stretch others.", "The lines are at their harmonic, transverse frequencies. Stability away from Γ wasn't calculated. Intensities are areas, averaged over directions and for a mole of the formula as it's written. A relative one has the largest as 100. Brackets give the direction of the field that is absorbed. Only the main shares of the kinetic energy are given.", "The remaining notes are on the crystal's structure and ground state.", "The gap in r²SCAN+rVV10 is typically 20 to 30% too narrow, by our tests."], "caution": "Some of these results are doubtful; see the notes after them.", "structure": {"cell": {"a": 11.293, "b": 5.759, "c": 5.856, "beta": 121.02}, "sites": [["Si", "4b", 0, 0.2467, 0], ["Se", "2a", 0.1249, 0, 0.3472], ["Se", "2a", 0.3727, 0, 0.0863], ["Se", "2a", 0.6225, 0, 0.9012], ["S", "2a", 0.8865, 0, 0.6876]], "relaxed_in": "r²SCAN+rVV10", "starting_structure": "a calculated one from the Open Quantum Materials Database"}, "values": {"infrared_active_lines": 15, "strongest_line_cm-1": 432, "its_intensity_km_per_mol": 991, "total_intensity_km_per_mol": 1963, "highest_polar_longitudinal_frequency_cm-1": 566, "lines": [{"frequency_cm-1": 55, "symmetry": "A′ (⊥ b)", "relative_intensity": 0, "raman_active": true, "kinetic_energy": "Se 89%"}, {"frequency_cm-1": 93, "symmetry": "A′ (⊥ b)", "relative_intensity": 0, "raman_active": true, "kinetic_energy": "Se 88%"}, {"frequency_cm-1": 120, "symmetry": "A′ (⊥ b)", "relative_intensity": 0, "raman_active": true, "kinetic_energy": "Se 79%"}, {"frequency_cm-1": 120, "symmetry": "A″ (∥ b)", "relative_intensity": 0, "raman_active": true, "kinetic_energy": "Se 80%, Si 19%"}, {"frequency_cm-1": 136, "symmetry": "A″ (∥ b)", "relative_intensity": 0, "raman_active": true, "kinetic_energy": "Se 57%, Si 25%, S 17%"}, {"frequency_cm-1": 148, "symmetry": "A′ (⊥ b)", "relative_intensity": 0, "raman_active": true, "kinetic_energy": "S 66%, Se 32%"}, {"frequency_cm-1": 220, "symmetry": "A′ (⊥ b)", "relative_intensity": 0, "raman_active": true, "kinetic_energy": "Se 87%"}, {"frequency_cm-1": 243, "symmetry": "A″ (∥ b)", "relative_intensity": 0, "raman_active": true, "kinetic_energy": "Se 54%, S 29%, Si 17%"}, {"frequency_cm-1": 297, "symmetry": "A′ (⊥ b)", "relative_intensity": 0, "raman_active": true, "kinetic_energy": "Se 46%, S 38%, Si 15%"}, {"frequency_cm-1": 347, "symmetry": "A″ (∥ b)", "relative_intensity": 0, "raman_active": true, "kinetic_energy": "Si 81%, Se 19%", "motion": "stretches Si–Se"}, {"frequency_cm-1": 366, "symmetry": "A″ (∥ b)", "relative_intensity": 61, "raman_active": true, "kinetic_energy": "Si 80%, Se 16%", "motion": "stretches Si–Se"}, {"frequency_cm-1": 432, "symmetry": "A″ (∥ b)", "relative_intensity": 100, "raman_active": true, "kinetic_energy": "Si 60%, S 39%", "motion": "stretches Si–S"}, {"frequency_cm-1": 463, "symmetry": "A′ (⊥ b)", "relative_intensity": 18, "raman_active": true, "kinetic_energy": "Si 78%, Se 21%", "motion": "stretches Si–Se"}, {"frequency_cm-1": 498, "symmetry": "A′ (⊥ b)", "relative_intensity": 11, "raman_active": true, "kinetic_energy": "Si 81%", "motion": "stretches Si–Se"}, {"frequency_cm-1": 561, "symmetry": "A′ (⊥ b)", "relative_intensity": 6, "raman_active": true, "kinetic_energy": "Si 67%, S 31%", "motion": "stretches Si–S"}]}, "ground_state": {"method": "r²SCAN+rVV10", "program": "dft", "energy_above_hull_meV_per_atom": 17, "magnetic_order": "none"}, "notes_on_the_results": {"notes": ["The Born charges, as means over directions and each element's atoms, are 2.35 for Si, −1.11 for Se and −1.38 for S. A line's dipole needn't follow from the mean Born charges, since their principal values run from 1.30 to 4.27 for Si, from −2.07 to −0.25 for Se and from −2.49 to −0.47 for S.", "The stiffness against its softest strain is too small, or too uncertain, to tell whether the structure is mechanically stable."]}, "run_times": {"this_property": ["r²SCAN+rVV10 finite-difference Γ-point phonons with their ground state (6 atoms, 120 k-points): 58 s on 16 vCPUs (AMD EPYC).", "r²SCAN DFPT permittivity and Born charges with their ground state (6 atoms, 120 k-points, further k-points of its own for the field's response): 11 s on 16 vCPUs (AMD EPYC).", "Together these used 18 vCPU-minutes."]}}